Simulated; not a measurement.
{"formula": "Ba3Al2Bi4", "space_group": "C2/c", "property": "electric field gradients and quadrupole couplings", "method": {"name": "r²SCAN+rVV10", "program": "dft", "known_error": "In our tests on 74 crystals, 83 quadrupole couplings of various elements lay typically 10% from the measured ones, and within 25% four times in five, though small ones can be far off."}, "notes": ["The gradients are for atoms at rest. Vzz is the tensor's principal value of largest size. A coupling is the size of eQVzz/h, for the isotope's tabulated quadrupole moment Q (Stone, IAEA, INDC(NDS)-0833, 2021, and for Bi arXiv:2503.19488). A site's number counts its element's sites in the structure's order. The gradients are calculated with harder PAW data than usual, which can change the gradients at elements other than Bi by about a tenth.", "Spin–orbit coupling is left out, which can move the gradients at and beside Bi. In our tests it moved some heavy elements' by next to nothing, and Bi's in Bi₂Se₃ by over half.", "The remaining notes are on the crystal's structure and ground state.", "The ground state's two gaps alone don't show whether spin–orbit coupling has inverted the bands.", "Without spin–orbit coupling, the gap in r²SCAN+rVV10 of a compound of Pb, Bi or Po can be far wider than the real one, as it is in PbTe and Bi₂Te₃.", "With spin–orbit coupling a gap in r²SCAN+rVV10 is usually too narrow, unless the bands are inverted, so it needn't be nearer the real one than the gap without."], "values": {"sites": {"Ba1": {"Vzz_1e21_V_per_m2": -3.12, "asymmetry": 0.16, "isotope": "137Ba", "quadrupole_coupling_size_MHz": 17.8, "highest_NQR_line_MHz": 8.94}, "Ba2": {"Vzz_1e21_V_per_m2": -7.76, "asymmetry": 0.75, "isotope": "137Ba", "quadrupole_coupling_size_MHz": 44.3, "highest_NQR_line_MHz": 24.1}, "Al": {"Vzz_1e21_V_per_m2": -0.63, "asymmetry": 0.54, "isotope": "27Al", "quadrupole_coupling_size_MHz": 2.23, "highest_NQR_line_MHz": 0.636}, "Bi1": {"Vzz_1e21_V_per_m2": -36.0, "asymmetry": 0.49, "Vzz_axis": "at 87° to its shortest bond (to Al)", "isotope": "209Bi", "quadrupole_coupling_size_MHz": 368, "highest_NQR_line_MHz": 60.1}, "Bi2": {"Vzz_1e21_V_per_m2": -47.3, "asymmetry": 0.69, "Vzz_axis": "at 89° to its shortest bond (to Al)", "isotope": "209Bi", "quadrupole_coupling_size_MHz": 483, "highest_NQR_line_MHz": 77.3}}}, "structure": {"cell": {"a": 14.538, "b": 11.579, "c": 8.141, "beta": 97}, "sites": [["Ba", "4e", 0, 0.0994, 0.25], ["Ba", "8f", 0.1409, 0.3806, 0.6154], ["Al", "8f", 0.2034, 0.1244, 0.94], ["Bi", "8f", 0.1073, 0.3168, 0.0324], ["Bi", "8f", 0.165, 0.0784, 0.6015]], "relaxed_in": "r²SCAN+rVV10", "starting_structure": "a calculated one from the Alexandria database"}, "ground_state": {"method": "r²SCAN+rVV10", "program": "dft", "energy_above_hull_meV_per_atom": 30, "magnetic_order": "none"}, "notes_on_the_results": {"notes": ["By Löwdin's projections, Bi1's p orbital along the axis of Vzz holds 1.41 electrons, and the two across it 1.18 each on average; Bi2's p orbital along the axis of Vzz holds 1.42 electrons, and the two across it 1.17 each on average. These counts move charge from anions to cations, so they compare only between sites with like neighbours, and to about 0.03 electron. In our tests such counts followed large changes of a gradient, but not always those of about 10%."]}, "run_times": {"this_property": ["r²SCAN+rVV10 single point with electric field gradients (18 atoms, 60 k-points, 800 eV cutoff): 47 s on 16 vCPUs (AMD EPYC).", "r²SCAN+rVV10 single point (18 atoms, 60 k-points): 21 s on 16 vCPUs (AMD EPYC).", "Together these used 18 vCPU-minutes."]}}